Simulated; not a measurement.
{"formula": "YSc2In3Se6", "space_group": "C2/m", "property": "point defect", "of": {"defect": "Y on Sc's site"}, "method": {"name": "HSE06 supercell at one k-point, with the atoms held where r²SCAN+rVV10 left them after a search in PBEsol, and corrected for its size", "program": "VASP 6.6.1, with our DFT code for the band gap and the permittivities, and pydefect 0.10.1 for the correction"}, "notes": ["Charges from +2 to −2 were calculated, in a supercell of 48 atoms whose images lie 11.2 Å apart. There, at one mean-value k-point, away from Γ, VASP relaxed 15 defect structures with PBEsol, and then, with r²SCAN+rVV10, the best at each charge that the defect held. A relaxation stops, often at its first step in the second functional, once it is predicted to gain under 4 meV more in the first or 8 meV in the second, and that gain is counted. One that runs out of steps may have up to 50 meV left. The size correction (after Kumagai and Oba) uses a static permittivity of 30 to 54 by axis.", "VASP then ran HSE06 on one of the defect's structures and on the perfect cell, with the atoms held. Those are the states that were stable in r²SCAN or might become so, and the hybrid hasn't tested any other charge. The valence-band top is the perfect cell's highest level, moved by r²SCAN's step from its k-point to the true top, and the gap of 0.7 eV is HSE06's by our DFT code.", "An electron that might trap itself beside it wasn't sought. Only the nearest neighbours are listed, so longer bonds may be left out."], "caution": "The crystal's structure or ground state is in some doubt; see the notes after the results.", "values": {"host_band_gap_eV": 0.73, "stable_charges": [0], "transition_levels": []}, "structure": {"cell": {"a": 6.879, "b": 11.895, "c": 7.959, "beta": 106.67}, "sites": [["Y", "2a", 0, 0, 0], ["Sc", "4g", 0, 0.3332, 0], ["In", "2d", 0, 0.5, 0.5], ["In", "4h", 0, 0.1625, 0.5], ["Se", "4i", 0.2799, 0, 0.7994], ["Se", "8j", 0.2414, 0.1733, 0.2053]], "relaxed_in": "r²SCAN+rVV10", "starting_structure": "a calculated one from the Alexandria database"}, "ground_state": {"method": "r²SCAN+rVV10", "program": "our DFT code", "energy_above_hull_meV_per_atom": 40, "magnetic_order": "none"}, "notes_on_the_results": {"notes": ["The defect is neutral at every Fermi level, with no level found in the gap. No positive state was found to be stable in the gap. No negative state was found to be stable in the gap.", "Counting from the valence-band top, the study from r²SCAN+rVV10's energies, in the same gap, has no level in the gap.", "At a charge of 0, it has 6 Se at 2.85 Å, where Sc had 6 Se at 2.73 Å.", "The remaining notes are on the crystal's structure and ground state.", "In r²SCAN+rVV10, a gap as narrow as this crystal's is often half the real one, or less."], "on_the_method": {"known_error": "This sort of defect wasn't checked systematically, but donors' levels deeper than 0.1 eV were 0.3 eV from measured ones on average, and anion vacancies' 0.5 eV."}}, "run_times": {"this_property": ["Our DFT code, r²SCAN single point (12 atoms, 30 k-points): 13 s on 4 vCPUs (AMD EPYC).", "Our DFT code, r²SCAN single point (12 atoms, 160 k-points): 11 s on 16 vCPUs (AMD EPYC).", "Our DFT code, r²SCAN single point with band energies, 2 runs (12 atoms, 84 k-points): 10 s (bands at 36 k-points) and 17 s (bands at 135 k-points) on 16 vCPUs (AMD EPYC).", "Our DFT code, HSE06 single point with band energies (12 atoms, 48 k-points, bands at 4 k-points): 3.6 min on 16 vCPUs (AMD EPYC).", "Our DFT code, r²SCAN single point with band energies (12 atoms, 63 k-points, bands at 4 k-points): 14 s on 4 vCPUs (AMD EPYC).", "Our DFT code, r²SCAN DFPT Γ-point phonons, permittivity and Born charges with their ground state (12 atoms, 84 k-points, 525-point k-mesh for the density and further k-points of its own for the field's response): 5.2 min on 16 vCPUs (AMD EPYC).", "pydefect, finite-size charge corrections, 12 runs: 2 to 3 s each on 4 vCPUs, summing to 25 s.", "Its runs, timed or not, include those on the perfect crystal, and the semilocal search for the defect's structures."]}}